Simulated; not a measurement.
{"formula": "CrPSe3S", "space_group": "C2/m", "property": "altermagnetism and spin splitting", "method": {"name": "r²SCAN+rVV10", "program": "dft", "known_error": "Its classing of a given order agreed with a second analysis for all 137 antiferromagnets in our tests, so it is as sure as the calculated order and structure."}, "notes": ["The remaining notes are on the crystal's structure and ground state.", "Without a U, the gap in r²SCAN+rVV10 of a compound with moments on an open d shell can be several times too narrow.", "r²SCAN+rVV10 can choose the wrong magnetic order, or give one to a crystal that really has none."], "values": {"is_altermagnet": false, "largest_spin_moment_within_a_sphere_μB": 2.79}, "structure": {"cell": {"a": 11.434, "b": 7.463, "c": 6.455, "beta": 90.91}, "sites": [["Cr", "4g", 0, 0.2415, 0], ["P", "4i", 0.2004, 0, 0.8383], ["Se", "4i", 0.3976, 0, 0.8061], ["Se", "8j", 0.1334, 0.2438, 0.6947], ["S", "4i", 0.1249, 0, 0.1314]], "relaxed_in": "r²SCAN+rVV10", "starting_structure": "a calculated one from the Open Quantum Materials Database"}, "ground_state": {"method": "r²SCAN+rVV10", "program": "dft", "energy_above_hull_meV_per_atom": 12, "magnetic_order": "antiferromagnetic"}, "notes_on_the_results": {"notes": ["In the calculated order, spins are parallel out to 5.72 Å, and opposed in all of the Cr–Cr pairs at 6.46 Å and in none at 6.83 Å. The real crystal's pattern can be another.", "It isn't an altermagnet, since a translation takes one spin's atoms to the other's, which makes the two spins' bands the same at every k-point. None of the orders that were searched is one."]}}